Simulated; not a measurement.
{"reaction": "[Au(C₃H₄N₂)(H₂O)₃]³⁺ + C₃H₄N₂ ⇌ [Au(C₃H₄N₂)₂(H₂O)₂]³⁺ + H₂O", "what": "Binding of C₃H₄N₂, to give Au(III) with 2 × pyrazole, at a net charge of +3", "ligand": {"name": "pyrazole", "as_a_neutral_molecule": "C₃H₄N₂", "SMILES_without_its_movable_protons,_and_with_its_donors_numbered": "c1cc[n-:1][n:2]1"}, "about": "An equilibrium in water at 25 °C and infinite dilution, of the sort that decides what wet etches, cleans and polishes dissolve and keep in solution. A complex here has one central atom, and is given in its lowest form found, with whatever number of bound waters that has. Ions and ligands are crossed to fill series, so many of these species would really precipitate, polymerise or react further, or form too slowly to be seen, and none of that is considered.", "series": ["Binding of C₃H₄N₂, to give M(III) with 2 × pyrazole, at a net charge of +3", "Binding of L, with a charge of 0, to give Au(III) with 2 × L, at a net charge of +3", "Binding of C₃H₄N₂, to give Au(III) with n × pyrazole, at a net charge of +3"], "method": {"solvent": "There are two models of the water, both inside a continuum. The fuller one gives each solute 12 explicit outer waters, beyond any that are bound to its centre. The other has no outer waters. The continuum has no hydrogen bonds, and hydrates small or highly charged ions too weakly, so without outer waters a reaction that neutralises charge is often too favourable by many powers of ten.", "structures": "The learned potential OrbMol-v2, with a cheap continuum and corrections from DFT, searched the number of bound waters, the donors, the protons' places, the shape and the conformation. The lowest forms were then relaxed in B3LYP-D4 by PySCF, in C-PCM water with SMD's radii, with def2-SVP on H to F, def2-TZVP on heavier atoms (less the main groups' f functions), and diffuse functions on N, chalcogens and halogens. They were ranked by their free energy in ωB97M-V, the main method, less 8 kJ/mol for each bound water, which is our estimate of its gain from outer waters. The lowest was given outer waters, as were any close second and any likely form with one or two more bound waters, which may last only among outer ones. The lowest of those was then taken, by that method and the potential's vibrations, or by DFT's own where those were in doubt. It's used in every method. The model with no outer waters uses the form from which that cluster was begun, which needn't be its own lowest. Except under its clusters, a species is described below as it is with no outer waters.", "outer_waters": "The learned potential searched about 250 arrangements of the outer waters on that form, and B3LYP-D4 relaxed the whole of the likeliest cluster in which the solute keeps its protons and ligands. Its vibrations are from one-sided differences of DFT's forces, less the potential's estimate of their anharmonic error. A solute X has the chemical potential of X(H₂O)₁₂, less that of (H₂O)₁₂ at a twelfth of the liquid's concentration. One minimum so stands for the liquid's many arrangements. Bound waters may come off as it relaxes, which leaves more than 12 outer ones, and those further ones are subtracted at water's own chemical potential. The solute's conformation isn't searched again among the waters, so it may keep an inner hydrogen bond that they would really open. A free ligand, or an ion with only water's ligands, usually has the mean of two or three independent searches. Any CCSD(T) value with outer waters is ωB97M-V's, plus what CCSD(T) changes in the reaction without them, in which each proton is for this counted as H₃O⁺ less H₂O. There is none if a species has another form among the waters.", "free_energies": "All methods share the terms for nuclear motion: a rigid rotor with B3LYP-D4's unscaled harmonic vibrations, from differences of its forces, with Grimme's free-rotor entropy for modes under about 100 cm⁻¹. Small imaginary wavenumbers, which waters' nearly free turns often give, count as real. The terms include the spin's multiplicity and the symmetry number, which for a complex and its clusters is that of its donors on the nearest ideal polyhedron, halved if it's chiral and its ligand isn't. A linear complex has the whole molecule's, if that is larger. Other forms, conformers and orbital degeneracy aren't counted. Solutes are at 1 mol/L, and water is the pure liquid.", "energies": "Final energies are single points by PySCF, in the def2-TZVPD basis with density fitting, in SMD's continuum of water at 25 °C, with SMD18's radii for Br and I and at least 2 Å for each metal. Elements past Kr have def2's scalar-relativistic core potentials, and there is no other relativity, no spin–orbit coupling and no counterpoise correction. The second continuum is C-PCM, with 1.2 times the van der Waals radii (1.32 Å for H, and at least 2.4 Å for metals) and no surface tensions. The values in a vacuum are on the same structures. There most ions with two or more negative charges don't bind their last electrons, which only the basis holds in. CCSD(T) is a composite estimate of its basis limit in a vacuum, with ωB97M-V's solvation energy added: Hartree–Fock in quadruple zeta, MP2's correlation extrapolated from triple and quadruple zeta (both by PySCF), and Psi4's DLPNO-CCSD(T) less its local MP2 in triple zeta, with its normal cut-offs, but for a tight one on pairs and looser ones on triples. The bases are jun-cc-pV(n+d)Z for H, B to F and Al to Cl, cc-pwCVnZ for the d block, and aug-cc-pwCVnZ less its highest diffuse shell for the heavier p block, with core potentials from Cu on. The d block's outer cores and the heavier p block's d shells are correlated, and other cores are frozen. On 14 small reactions of ours, the local approximation was 0.014 eV (0.6% of their mean size) from canonical CCSD(T) on average, and at most 0.04 eV (3%), and bound every complex a little too weakly.", "water": "With outer waters, a water molecule's chemical potential is the step from (H₂O)₁₂ to (H₂O)₁₃, by the means of about 16 searches of each. Without them, it's that of one molecule in the continuum, at 55.34 mol/L.", "properties": "Charges, spins and Wiberg's bond orders are of ωB97M-V's orbitals in SMD, in intrinsic atomic orbitals that are built on the free atoms' Hartree–Fock orbitals. The frontier levels are that calculation's too, where the lowest empty one is often a diffuse state, and the dipole is about the centre of mass.", "tests": "Of 464 species that were searched again with twice the starts, 13 came out over 14 kJ/mol lower with outer waters, which is 2.5 powers of ten in a constant, and 13 as much higher. The largest fall was 25 kJ/mol. Of 925 searches of outer waters on ions that had several, 1 ended over 25 kJ/mol above their middle one, or the lower of two. Such a stray is left out, but wouldn't be noticed in a complex with a ligand, which nearly always has only one. In 189 reactions with no outer waters, ωB97M-V/def2-QZVPPD was 2.9 kJ/mol from the main method on average (4.2% of their free energies' mean size). In 189 reactions with no outer waters, ωB97M-V by Psi4 was 0.9 kJ/mol from the main method on average (1.3% of their free energies' mean size).", "runs": "The runs below include those on rival forms, whose warnings needn't apply to the forms that are used."}, "results": [{"model": "with 12 outer waters", "equation": "[Au(C₃H₄N₂)(H₂O)₃]³⁺ + C₃H₄N₂ ⇌ [Au(C₃H₄N₂)₂(H₂O)₂]³⁺ + H₂O", "known_error": "Against 553 binding constants that were measured, or follow from measured constants, ωB97M-V's values with 12 outer waters were 2.5 powers of ten off on average (50% of their mean size), with a mean error of +1.8. The other methods' average misses were: PBE0-D3(BJ) 3.3, r²SCAN-D4 2.9, CCSD(T) 2.5 (on 131). Between like-charged cases that differ only in the ion or the ligand, the 2741 changes were off by 67% of their measured mean size, and 92% of the 1754 of a power of ten or more had the right sign. Within one oxidation state, the 2708 changes were off by 67% of their measured mean size, and 92% of the 1736 of a power of ten or more had the right sign. The check of ωB97M-V, whose marks were 2 powers of ten, 50% and 85%, was missed. For the 270 with a ligand that we class, like this one, as binding by one donor, the mean error was +0.3, with a standard deviation of 1.9. Too few have this case's charges or this ion or this ligand to give an error for those.", "scatter": "Independent searches of one solute's outer waters scatter by about 6 kJ/mol, which here is a standard deviation of about 1.5 in the value.", "log₁₀ K of binding": {"ωB97M-V": 9.1, "PBE0-D3(BJ)": 9.1, "r²SCAN-D4": 7.9, "CCSD(T)": 9.9}, "agreement": "The 4 methods agree in sign, and span 2.0, or 22% of ωB97M-V's value. They share the structures and the model of the water, whose errors aren't in that spread."}, {"model": "with no outer waters", "equation": "[Au(C₃H₄N₂)(H₂O)₃]³⁺ + C₃H₄N₂ ⇌ [Au(C₃H₄N₂)₂(H₂O)₂]³⁺ + H₂O", "known_error": "Against 553 binding constants that were measured, or follow from measured constants, ωB97M-V's values with no outer waters were 9.3 powers of ten off on average (185% of their mean size), with a mean error of +9.3. The other methods' average misses were: PBE0-D3(BJ) 10.0, r²SCAN-D4 10.1, LC-ωPBE-D3(BJ) 10.4, CCSD(T) 9.1 (on 188). Between like-charged cases that differ only in the ion or the ligand, the 2741 changes were off by 121% of their measured mean size, and 93% of the 1754 of a power of ten or more had the right sign. Within one oxidation state, the 2708 changes were off by 120% of their measured mean size, and 93% of the 1736 of a power of ten or more had the right sign. The check of ωB97M-V, whose marks were 2 powers of ten, 50% and 85%, was missed. For the 270 with a ligand that we class, like this one, as binding by one donor, the mean error was +6.9, with a standard deviation of 5.1. Too few have this case's charges or this ion or this ligand to give an error for those.", "log₁₀ K of binding": {"ωB97M-V": 14.3, "PBE0-D3(BJ)": 15.5, "r²SCAN-D4": 14.6, "LC-ωPBE-D3(BJ)": 16.1, "CCSD(T)": 15.1}, "agreement": "The 5 methods agree in sign, and span 1.8, or 13% of ωB97M-V's value. They share the structures and the model of the water, whose errors aren't in that spread.", "in_another_continuum": {"ωB97M-V in C-PCM": 19.8}}], "free_energy's_parts_kJ_per_mol": {"ωB97M-V energy in a vacuum": -295.2, "ωB97M-V SMD solvation": 197.2, "B3LYP-D4 nuclear motion, with spin and symmetry": 16.4, "total with no outer waters": -81.6, "ωB97M-V change to the model with outer waters": 29.6, "total with 12 outer waters": -52.0}, "species": [{"species": "[Au(C₃H₄N₂)(H₂O)₃]³⁺", "spin": "singlet", "spins_tried": ["singlet"], "coordination_number": 4, "shape": "square planar", "opposite_each_other": ["H₂O and H₂O", "H₂O and ring N of C₃H₄N₂"], "bonds_to_the_centre": [{"donor": "ring N of C₃H₄N₂", "B3LYP-D4_lengths_Å": [1.98], "ωB97M-V_bond_orders": [0.53]}, {"donor": "H₂O", "B3LYP-D4_lengths_Å": [2.01, 2.013, 2.039], "ωB97M-V_bond_orders": [0.41, 0.4, 0.33]}], "ωB97M-V_charges_e": {"Au": 1.57, "C₃H₄N₂": 0.48, "H₂O, on average": 0.32}, "the_ligands'_movable_protons_are_on": {"ring N": 1}, "most_positive_proton": {"on": "O", "ωB97M-V_charge_e": 0.484, "B3LYP-D4_bond_length_Å": 0.982}, "ωB97M-V_levels_eV": {"highest filled": -10.651, "lowest empty": -2.882}, "ωB97M-V_dipole_D": 7.65, "ωB97M-V_SMD_solvation_energy_kJ_per_mol": -1933.4, "CCSD_T1_diagnostic": 0.0159, "B3LYP-D4_zero_point_energy_kJ_per_mol": 398.6, "symmetry_number": 2, "searched": {"relaxations by the learned potential": 176, "constitutions ranked by DFT": 4, "forms that DFT began to relax": 7}, "its_clusters_with_outer_waters": [{"hydrogen_bonds_given_to_the_outer_waters": 7, "hydrogen_bonds_taken_from_them": 0, "ωB97M-V_charge_on_them_e": 0.96, "B3LYP-D4_bonds_to_the_centre_Å": {"ring N of C₃H₄N₂": [2.006], "H₂O": [1.997, 1.998, 2.009]}, "ωB97M-V_chemical_potential_less_that_with_no_outer_waters_kJ_per_mol": -140.6}]}, {"species": "C₃H₄N₂", "spin": "singlet", "the_ligands'_movable_protons_are_on": {"ring N": 1}, "most_positive_proton": {"on": "N", "ωB97M-V_charge_e": 0.366, "B3LYP-D4_bond_length_Å": 1.018}, "ωB97M-V_most_negative_donor's_charge_e": -0.34, "ωB97M-V_levels_eV": {"highest filled": -9.419, "lowest empty": 1.356}, "ωB97M-V_dipole_D": 3.29, "ωB97M-V_SMD_solvation_energy_kJ_per_mol": -28.4, "CCSD_T1_diagnostic": 0.012, "B3LYP-D4_zero_point_energy_kJ_per_mol": 186.8, "symmetry_number": 1, "searched": {"relaxations by the learned potential": 132, "constitutions ranked by DFT": 1, "forms that DFT began to relax": 1}, "its_clusters_with_outer_waters": [{"hydrogen_bonds_given_to_the_outer_waters": 1, "hydrogen_bonds_taken_from_them": 2, "ωB97M-V_charge_on_them_e": -0.06, "ωB97M-V_chemical_potential_less_that_with_no_outer_waters_kJ_per_mol": 16.0}, {"hydrogen_bonds_given_to_the_outer_waters": 1, "hydrogen_bonds_taken_from_them": 2, "ωB97M-V_charge_on_them_e": -0.07, "ωB97M-V_chemical_potential_less_that_with_no_outer_waters_kJ_per_mol": 16.1}, {"hydrogen_bonds_given_to_the_outer_waters": 1, "hydrogen_bonds_taken_from_them": 2, "ωB97M-V_charge_on_them_e": -0.06, "ωB97M-V_chemical_potential_less_that_with_no_outer_waters_kJ_per_mol": 13.5}]}, {"species": "[Au(C₃H₄N₂)₂(H₂O)₂]³⁺", "spin": "singlet", "spins_tried": ["singlet"], "coordination_number": 4, "shape": "square planar", "opposite_each_other": ["H₂O and ring N of C₃H₄N₂", "H₂O and ring N of C₃H₄N₂"], "bonds_to_the_centre": [{"donor": "ring N of C₃H₄N₂", "B3LYP-D4_lengths_Å": [1.98, 1.981], "ωB97M-V_bond_orders": [0.52, 0.52]}, {"donor": "H₂O", "B3LYP-D4_lengths_Å": [2.046, 2.047], "ωB97M-V_bond_orders": [0.32, 0.32]}], "ωB97M-V_charges_e": {"Au": 1.51, "C₃H₄N₂, on average": 0.47, "H₂O, on average": 0.28}, "the_ligands'_movable_protons_are_on": {"ring N": 2}, "most_positive_proton": {"on": "O", "ωB97M-V_charge_e": 0.476, "B3LYP-D4_bond_length_Å": 0.979}, "ωB97M-V_levels_eV": {"highest filled": -10.624, "lowest empty": -2.405}, "ωB97M-V_dipole_D": 7.01, "ωB97M-V_SMD_solvation_energy_kJ_per_mol": -1733.8, "CCSD_T1_diagnostic": 0.0161, "B3LYP-D4_zero_point_energy_kJ_per_mol": 523.1, "symmetry_number": 2, "searched": {"relaxations by the learned potential": 220, "constitutions ranked by DFT": 3, "forms that DFT began to relax": 7}, "B3LYP-D4_harmonic_wavenumbers_cm⁻¹": "98i 24 31 38 62 95 133 160 198 214 220 272 281 307 309 479 484 527 532 609 612 626 630 687 735 778 779 897 905 908 910 911 912 952 952 964 968 1064 1065 1086 1088 1142 1145 1231 1233 1306 1309 1404 1407 1449 1450 1538 1539 1559 1559 1589 1602 3271 3272 3278 3279 3288 3289 3564 3567 3630 3640 3700 3709", "B3LYP-D4_atoms_Å": "Au 0.000 0.000 0.000; C -2.793 1.905 -2.326; C -3.560 1.809 -1.165; C -2.732 1.214 -0.211; N -1.532 0.987 -0.778; N -1.583 1.389 -2.063; H -3.016 2.312 -3.310; H -4.587 2.135 -1.025; H -2.915 0.941 0.826; C 0.157 -2.690 -3.093; C -1.116 -3.028 -2.635; C -1.353 -2.205 -1.532; N -0.269 -1.430 -1.343; N 0.636 -1.723 -2.297; H 0.754 -3.070 -3.920; H -1.788 -3.777 -3.047; H -2.216 -2.121 -0.874; O 1.572 -0.977 0.872; O 0.181 1.462 1.422; H -0.765 1.331 -2.672; H 1.539 -1.245 -2.339; H 1.411 -1.933 1.013; H 2.399 -0.904 0.352; H 0.340 2.352 1.045; H 0.911 1.289 2.051", "its_clusters_with_outer_waters": [{"hydrogen_bonds_given_to_the_outer_waters": 6, "hydrogen_bonds_taken_from_them": 0, "ωB97M-V_charge_on_them_e": 0.77, "B3LYP-D4_bonds_to_the_centre_Å": {"ring N of C₃H₄N₂": [1.999, 1.999], "H₂O": [2.006, 2.009]}, "ωB97M-V_chemical_potential_less_that_with_no_outer_waters_kJ_per_mol": -104.9}], "the_first_cluster's_B3LYP-D4_atoms_Å": "Au 0.000 0.000 0.000; C -3.347 1.415 -1.959; C -3.742 1.732 -0.659; C -2.680 1.333 0.156; N -1.715 0.814 -0.626; N -2.129 0.857 -1.904; H -3.844 1.554 -2.918; H -4.675 2.191 -0.342; H -2.553 1.384 1.235; C 0.082 -3.169 -2.620; C -1.184 -3.433 -2.094; C -1.407 -2.433 -1.144; N -0.330 -1.627 -1.113; N 0.565 -2.076 -2.011; H 0.668 -3.679 -3.381; H -1.855 -4.244 -2.363; H -2.258 -2.245 -0.494; O 1.675 -0.776 0.786; O 0.309 1.678 1.061; H -1.513 0.558 -2.716; H 1.488 -1.595 -2.149; H 1.785 -1.783 0.675; H 2.541 -0.297 0.455; H 0.653 2.366 0.363; H 1.001 1.556 1.824; O 3.800 0.317 -0.021; H 3.732 1.300 -0.113; H 4.497 0.173 0.672; O 1.545 1.602 -2.946; H 2.114 0.821 -2.754; H 2.047 2.154 -3.593; O 1.913 1.354 3.005; H 2.157 0.415 2.965; H 2.767 1.847 2.889; O 2.924 -0.719 -2.371; H 3.570 -1.054 -3.010; H 3.428 -0.461 -1.563; O 4.255 2.640 2.533; H 4.521 3.413 3.055; H 4.103 2.960 1.610; O 1.939 -3.333 0.584; H 2.419 -3.601 -0.216; H 2.464 -3.686 1.321; O 2.844 3.247 -4.720; H 3.796 3.336 -4.557; H 2.782 2.946 -5.640; O 1.050 3.211 -0.816; H 0.258 3.764 -1.036; H 1.192 2.609 -1.595; O 5.593 0.271 2.009; H 5.417 -0.384 2.701; H 5.223 1.117 2.353; O 3.679 3.062 -0.091; H 4.270 3.525 -0.704; H 2.763 3.328 -0.341; O -0.582 0.333 -4.017; H 0.246 0.786 -3.706; H -0.333 -0.589 -4.181; O -1.256 4.521 -1.420; H -1.988 3.994 -1.062; H -1.380 5.404 -1.039"}], "run_times": ["a search by a learned potential (OrbMol-v2, with a cheap continuum), with single points and forces by B3LYP-D4 in C-PCM water in PySCF (19 atoms): 383 s on 8 vCPUs (AMD EPYC).", "relaxation of the likeliest forms by B3LYP-D4 in C-PCM water, in PySCF, 3 runs (19 to 25 atoms): 361 to 962 s each on 8 vCPUs (AMD EPYC).", "a search by a learned potential (OrbMol-v2, with a cheap continuum), with single points by B3LYP-D4 in C-PCM water in PySCF, 2 runs (3 to 9 atoms): 18 to 88 s each on 8 vCPUs (AMD EPYC).", "relaxation of the likeliest forms by B3LYP-D4 in C-PCM water, in PySCF, 2 runs (3 to 9 atoms): 17 to 26 s each on 4 vCPUs (AMD EPYC).", "vibrations by B3LYP-D4 in C-PCM water, in PySCF, 2 runs (3 to 9 atoms): 5 to 80 s each on 4 vCPUs (AMD EPYC, Intel Xeon).", "def2-TZVPD single points in PySCF, in four functionals in SMD water, and in ωB97M-V also in C-PCM and a vacuum, 10 runs (3 to 25 atoms): 11 to 1,605 s each on 4 vCPUs (AMD EPYC, Intel Xeon).", "vibrations by B3LYP-D4 in C-PCM water, in PySCF, 2 runs (19 to 25 atoms): 408 to 1,015 s each on 16 vCPUs (AMD EPYC, Intel Xeon).", "a search of outer waters by a learned potential (OrbMol-v2, with a cheap continuum), 5 runs (45 to 61 atoms): 779 to 2,001 s each on 32 vCPUs (AMD EPYC).", "relaxation with outer waters by B3LYP-D4 in C-PCM water, in PySCF, 5 runs (45 to 61 atoms): 387 to 2,786 s each on 16 vCPUs (AMD EPYC).", "vibrations with outer waters by B3LYP-D4 in C-PCM water, in PySCF, 8 runs (45 to 61 atoms): 1,292 to 5,883 s each on 32 vCPUs (AMD EPYC, Intel Xeon).", "def2-TZVPD single points in PySCF, in three functionals in SMD water, 4 runs (45 to 55 atoms): 629 to 1,921 s each on 16 vCPUs (AMD EPYC).", "a search by a learned potential (OrbMol-v2, with a cheap continuum), with single points and forces by B3LYP-D4 in C-PCM water in PySCF (25 atoms): 371 s on 16 vCPUs (AMD EPYC).", "def2-TZVPD single points in PySCF, in three functionals in SMD water (61 atoms): 1,853 s on 32 vCPUs (Intel Xeon)."]}